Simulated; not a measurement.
{"series": "Loss of Me from AsMeZ2 as a radical, in the gas", "what_changes": "the ligand Z, which stays", "about": "These values are gathered from the members' own records, and the series may have further members that aren't given here. A pair of members is compared in the methods that have both. The methods disagree on it if two put it in opposite orders, each by more than any stated margin, and it's otherwise too close to tell if one is within that margin. Signs are counted likewise. A percentage is null where the mean size is within the margin. Agreement between methods doesn't show that they're right.", "quantities": [{"quantity": "the reaction's enthalpy at 298 K, in kJ/mol", "methods_and_checks": ["Single points, in Gaussian bases, on PBE0-D3(BJ) structures, with shared vibrational and spin–orbit terms. CCSD(T) is in a triple-zeta basis, with MP2's correction to quadruple zeta. A member may never have been made. The check that follows covers only the members that are marked as within it. On 36 measured main-group bond enthalpies (nearly all to H, halogens or alkyls, and none of them to Ga or In), ωB97M-V is off by a mean of 10 kJ/mol (3.1%), and passes the marks that were set beforehand."], "members": [{"member": "AsH2Me (Z = H)", "note": "It's within the check.", "ωB97M-V": 261.8, "PBE0-D3(BJ)": 260.4, "r²SCAN-D4": 243.1, "ωB97M(2)": 269.5, "CCSD(T)": 260.8}, {"member": "AsMe3 (Z = Me)", "note": "It's within the check.", "ωB97M-V": 271.2, "PBE0-D3(BJ)": 266.8, "r²SCAN-D4": 250.1, "ωB97M(2)": 279.4, "CCSD(T)": 271.3}, {"member": "AsMeCl2 (Z = Cl)", "note": "It's within the check.", "ωB97M-V": 262.9, "PBE0-D3(BJ)": 258.3, "r²SCAN-D4": 241.9, "ωB97M(2)": 270.5, "CCSD(T)": 262.8}], "agreement": {"margin": 4.0, "all methods": {"on_each_member's_sign": {"agree": 3, "disagree": 0}, "on_each_pair's_order": {"agree": 2, "disagree": 0, "too_close_to_tell": 1}}, "PBE0-D3(BJ) against ωB97M-V": {"on_each_member's_sign": {"agree": 3, "disagree": 0}, "on_each_pair's_order": {"agree": 2, "disagree": 0, "too_close_to_tell": 1}, "mean_difference": -3.47, "mean_absolute_difference_as_percent_of_the_mean_size": 1.3, "mean_absolute_difference_in_changes_between_members_as_percent_of_their_mean_size": 34.0}, "r²SCAN-D4 against ωB97M-V": {"on_each_member's_sign": {"agree": 3, "disagree": 0}, "on_each_pair's_order": {"agree": 2, "disagree": 0, "too_close_to_tell": 1}, "mean_difference": -20.3, "mean_absolute_difference_as_percent_of_the_mean_size": 7.6, "mean_absolute_difference_in_changes_between_members_as_percent_of_their_mean_size": 25.5}, "ωB97M(2) against ωB97M-V": {"on_each_member's_sign": {"agree": 3, "disagree": 0}, "on_each_pair's_order": {"agree": 2, "disagree": 0, "too_close_to_tell": 1}, "mean_difference": 7.83, "mean_absolute_difference_as_percent_of_the_mean_size": 3.0, "mean_absolute_difference_in_changes_between_members_as_percent_of_their_mean_size": 6.4}, "CCSD(T) against ωB97M-V": {"on_each_member's_sign": {"agree": 3, "disagree": 0}, "on_each_pair's_order": {"agree": 2, "disagree": 0, "too_close_to_tell": 1}, "mean_difference": -0.333, "mean_absolute_difference_as_percent_of_the_mean_size": 0.2, "mean_absolute_difference_in_changes_between_members_as_percent_of_their_mean_size": 11.7}}}, {"quantity": "the length of the bond that breaks, in Å", "methods_and_checks": ["Relaxed in PBE0-D3(BJ), in the DFT code. On 33 measured gas-phase bond lengths, PBE0-D3(BJ) is off by a mean of 0.009 Å (0.5%), and passes the marks that were set beforehand."], "members": [{"member": "AsH2Me (Z = H)", "PBE0-D3(BJ)": 1.971}, {"member": "AsMe3 (Z = Me)", "PBE0-D3(BJ)": 1.963}, {"member": "AsMeCl2 (Z = Cl)", "PBE0-D3(BJ)": 1.947}]}]}